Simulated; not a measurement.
{"reaction": "Sn(NEt2)2 → Sn(NHEt)(NEt2) + C2H4", "what": "Loss of an alkene from NEt2 in bis(diethylamido)tin, in the gas", "ligands": {"NEt2": "diethylamido", "NHEt": "ethylamido"}, "about": "Each species is calculated as one uncharged molecule in vacuum, in its lowest form found, whatever its form in a real solid, liquid or vapour. Molecules are chosen to fill series, and some have never been made.", "series": ["Loss of an alkene from NEt2 in M(NEt2)2, in the gas", "Loss of an alkene from X in SnX2, in the gas"], "method": {"program": "The DFT code, in Gaussian basis sets, with all electrons and scalar relativity (X2C).", "structures": "Shapes, conformers and spins were searched with the learned potential OrbMol-v2. The lowest few of each spin were then relaxed in PBE0-D3(BJ), which also gave the harmonic vibrations. That used x2c-TZVPPall on C and H, and the energies' basis on other atoms.", "energies": "Single points on those structures, each with a search for lower electronic states, in x2c-TZVPPall (quadruple zeta from K on) with added diffuse functions, and with no counterpoise correction. Open shells are unrestricted, and so is a singlet where that lowers it. Each species has the spin that is lowest in ωB97M-V, which is the main method. ωB97M(2) is a double hybrid.", "CCSD(T)": "On restricted Hartree–Fock orbitals, in x2c-TZVPPall, plus MP2's change on going to x2c-QZVPPall with added diffuse functions. Hf to Hg instead have cc-pwCVTZ-PP and cc-pwCVQZ-PP, with core potentials. The valence is correlated, with any shells just under it, and the rest is frozen. It isn't extrapolated to a complete basis.", "thermal_terms": "An ideal gas at 1 bar, of rigid rotors with PBE0-D3(BJ)'s unscaled harmonic vibrations. The entropy of modes under about 100 cm⁻¹ is damped by Grimme's formula. Only one conformer counts, so entropies and free energies of floppy molecules are rough. All the methods share these terms, and the spin–orbit shift.", "charges_and_bond_orders": "Intrinsic charges and spin populations come from the DFT code's own form of intrinsic atomic orbitals, and bond orders are Wiberg–Mayer indices in similar orbitals.", "spin_orbit_coupling": "Its shift is that of self-consistent two-component PBE0, in a triple-zeta basis with spin–orbit core potentials on heavy atoms. A light degenerate radical has its first-order lowering instead, and a free F, Cl or Br atom has its hydride's shift plus that lowering (an atom's from the DFT code's built-in PBE atom)."}, "check_against_measurements": "This kind of step is unchecked, as the check had no such case. On 16 measured enthalpies of reductive elimination (of H2, CH4, SiH4 or a halogen, mostly from groups 13 and 14), ωB97M-V is off by a mean of 11 kJ/mol (3.7%), and passes the marks that were set beforehand.", "check_of_the_search": "Of 139 random reactions that were searched again, with 2.5 times the effort and other random starts, 0 of 263 species and 2 of 32 saddles came out over 4 kJ/mol lower. The largest fall in a barrier was 41 kJ/mol (13%). The reaction enthalpies moved by a mean of 0.1 kJ/mol (0.04%). That leaves out 1 whose repeat hadn't ended.", "products_less_reactants": {"enthalpy_at_298_K_kJ_per_mol": {"ωB97M-V": 59.4, "PBE0-D3(BJ)": 73.1, "r²SCAN-D4": 65.0, "ωB97M(2)": 63.0, "CCSD(T)": 59.2}, "agreement": "The 5 values agree on its sign. They span 14 kJ/mol, or 23% of ωB97M-V's.", "its_parts_kJ_per_mol": {"ωB97M-V electronic energy": 70.9, "spin–orbit shift": 0.0, "PBE0-D3(BJ) zero-point energy": -15.3, "heating to 298 K": 3.7}, "PBE0-D3(BJ)_entropy_at_298_K_J_per_mol_K": 172, "ωB97M-V_Gibbs_energy_at_1_bar_kJ_per_mol": {"298 K": 8, "500 K": -28, "700 K": -63}, "D3(BJ)_dispersion's_part_of_PBE0's_value_kJ_per_mol": 15.5}, "barrier": {"path": "One step, in the reactant's spin, in which a hydrogen moves from the alkyl group's second carbon to the ligand's donor atom, whose bond to that group breaks. No other mechanism was searched, and one may be faster.", "search": "It's the lowest found in 48 tries with the learned potential OrbMol-v2, refined in PBE0-D3(BJ). Only the potential's own saddle, which lies close by, was followed downhill to both sides.", "check_against_measurements": "This kind of step is unchecked, as the check had no such case. A check on 9 measured activation energies (of β-hydride elimination from alkyls of B, Al and Ga, and of the decay of SiH4, Si2H6 and GeH4) missed its marks, as only 5 gave a saddle in PBE0. With ωB97M-V added for such saddles, 9 of the same cases give one, and ωB97M-V is off by a mean of 10 kJ/mol (6.3%), and most on Si2H6, whose saddle lies under its products. Its changes between like molecules are 83% off, and too few are clear for a verdict.", "from_the_separate_reactants_to_the_saddle_without_tunnelling": {"enthalpy_at_298_K_kJ_per_mol": {"ωB97M-V": 255.0, "PBE0-D3(BJ)": 245.4, "r²SCAN-D4": 239.7, "ωB97M(2)": 255.8, "CCSD(T)": 251.3}, "agreement": "The 5 values agree on its sign. They span 16 kJ/mol, or 6% of ωB97M-V's.", "its_parts_kJ_per_mol": {"ωB97M-V electronic energy": 272.2, "spin–orbit shift": -0.3, "PBE0-D3(BJ) zero-point energy": -16.6, "heating to 298 K": -0.3}, "PBE0-D3(BJ)_entropy_at_298_K_J_per_mol_K": -2, "ωB97M-V_Gibbs_energy_at_1_bar_kJ_per_mol": {"298 K": 256, "500 K": 256, "700 K": 255}, "D3(BJ)_dispersion's_part_of_PBE0's_value_kJ_per_mol": -4.1}, "saddle_in_PBE0-D3(BJ)": {"imaginary_wavenumber_cm⁻¹": 1138, "breaking": [{"bond": "C–H", "length_Å": 1.676, "order": 0.31}, {"bond": "N–C", "length_Å": 1.521, "order": 0.91}], "forming": [{"bond": "N–H", "length_Å": 1.166, "order": 0.56}], "moving_hydrogen's_intrinsic_charge_e": 0.26, "centre's_intrinsic_charge_e": 0.65, "atoms_Å": "Sn 0.000 0.000 0.000; C -3.417 -0.254 1.817; C -3.061 -0.520 0.363; N -1.985 0.334 -0.115; C -2.430 1.612 -0.645; C -3.018 1.521 -2.045; H -2.569 -0.493 2.462; H -3.685 0.792 1.981; H -4.260 -0.875 2.125; H -2.786 -1.571 0.258; H -3.947 -0.368 -0.264; H -3.167 2.056 0.036; H -1.582 2.305 -0.663; H -2.267 1.158 -2.749; H -3.868 0.837 -2.080; H -3.363 2.501 -2.381; C -1.640 -3.855 0.273; C -0.587 -3.020 -0.405; N -0.247 -2.048 0.716; C 0.875 -2.539 1.528; C 1.011 -1.745 2.809; H -1.323 -4.868 0.523; H -2.598 -3.885 -0.247; H -1.192 -2.531 1.198; H 0.329 -3.523 -0.730; H -0.967 -2.442 -1.256; H 1.802 -2.507 0.949; H 0.670 -3.591 1.760; H 0.090 -1.794 3.392; H 1.231 -0.690 2.612; H 1.824 -2.135 3.423"}}, "rates": {"method": "Transition-state theory for this one path, with no tunnelling or recrossing. It's capped where the step or its reverse would outrun the collisions of hard spheres 5 Å across. It's the forward rate alone, in the high-pressure limit, so a small molecule at a reactor's pressure can be far slower, and a surface far faster. The rates aren't checked against measurements, and an error of 10 kJ/mol changes one 8-fold at 300 °C. The methods share their entropies, whose error can be tenfold too, and isn't in the spread.", "200 °C": {"log10_of_the_rate_per_s": {"ωB97M-V": -15.2, "PBE0-D3(BJ)": -14.2, "r²SCAN-D4": -13.5, "ωB97M(2)": -15.3, "CCSD(T)": -14.8}, "spread_across_methods_in_powers_of_ten": 1.8, "in_ωB97M-V": {"set_by": "the saddle", "ΔH_kJ_per_mol": 255, "log10_of_the_prefactor_of_exp(−ΔH/RT)_per_s": 12.9}}, "300 °C": {"log10_of_the_rate_per_s": {"ωB97M-V": -10.2, "PBE0-D3(BJ)": -9.3, "r²SCAN-D4": -8.8, "ωB97M(2)": -10.3, "CCSD(T)": -9.9}, "spread_across_methods_in_powers_of_ten": 1.5, "in_ωB97M-V": {"set_by": "the saddle", "ΔH_kJ_per_mol": 255, "log10_of_the_prefactor_of_exp(−ΔH/RT)_per_s": 13.0}}, "400 °C": {"log10_of_the_rate_per_s": {"ωB97M-V": -6.7, "PBE0-D3(BJ)": -5.9, "r²SCAN-D4": -5.5, "ωB97M(2)": -6.7, "CCSD(T)": -6.4}, "spread_across_methods_in_powers_of_ten": 1.2, "in_ωB97M-V": {"set_by": "the saddle", "ΔH_kJ_per_mol": 255, "log10_of_the_prefactor_of_exp(−ΔH/RT)_per_s": 13.1}}}, "species": [{"species": "Sn(NEt2)2", "name": "bis(diethylamido)tin", "formula": "C8H20N2Sn", "spin": "singlet", "spins_tried": ["singlet", "triplet"], "starts_relaxed": {"by the learned potential": 58, "by DFT, until clearly higher": 4}, "in_PBE0-D3(BJ)": {"bonds_to_the_centre": [{"ligand": "NEt2", "count": 2, "distances_Å": {"Sn–N": 2.047}, "bond_order": 0.98, "relaxed_force_constant_N_per_m": 264, "ligand's_intrinsic_charge_e": -0.33}], "angles_degrees": {"N–Sn–N": [101]}, "centre's_charge_e": {"intrinsic": 0.65, "Bader": 1.08}, "dipole_moment_D": 0.52, "highest_filled_level_eV": -5.64, "orbital_gap_eV": 4.21, "zero_point_energy_kJ_per_mol": 727.8, "entropy_at_298_K_J_per_mol_K": 529, "strongest_harmonic_infrared_bands_[cm⁻¹,km/mol]": [[1040, 126], [1233, 96], [2995, 106], [3045, 121], [3122, 220]], "atoms_Å": "Sn 0.000 0.000 0.000; C -4.195 -0.379 0.348; C -2.997 -0.823 -0.482; N -1.951 0.169 -0.597; C -2.355 1.448 -1.142; C -2.757 1.399 -2.609; H -3.874 -0.042 1.336; H -4.750 0.433 -0.124; H -4.887 -1.214 0.477; H -2.568 -1.707 -0.010; H -3.355 -1.147 -1.470; H -3.178 1.882 -0.560; H -1.516 2.146 -1.033; H -1.939 1.010 -3.219; H -3.626 0.757 -2.765; H -3.015 2.397 -2.972; C -1.136 -4.101 -0.187; C -0.461 -2.966 -0.944; N 0.255 -2.028 -0.108; C 1.391 -2.576 0.607; C 2.472 -3.188 -0.273; H -1.702 -4.735 -0.873; H -1.821 -3.715 0.570; H -0.406 -4.736 0.320; H 0.214 -3.400 -1.694; H -1.209 -2.412 -1.514; H 1.066 -3.323 1.345; H 1.840 -1.767 1.196; H 2.818 -2.465 -1.016; H 2.116 -4.073 -0.804; H 3.325 -3.493 0.335"}}, {"species": "Sn(NHEt)(NEt2)", "name": "(diethylamido)(ethylamido)tin", "formula": "C6H16N2Sn", "spin": "singlet", "spins_tried": ["singlet", "triplet"], "starts_relaxed": {"by the learned potential": 46, "by DFT, until clearly higher": 5}, "in_PBE0-D3(BJ)": {"bonds_to_the_centre": [{"ligand": "NHEt", "count": 1, "distances_Å": {"Sn–N": 2.029}, "bond_order": 1.01, "relaxed_force_constant_N_per_m": 283, "ligand's_intrinsic_charge_e": -0.34}, {"ligand": "NEt2", "count": 1, "distances_Å": {"Sn–N": 2.039}, "bond_order": 1.0, "relaxed_force_constant_N_per_m": 278, "ligand's_intrinsic_charge_e": -0.32}], "angles_degrees": {"N–Sn–N": [96]}, "centre's_charge_e": {"intrinsic": 0.66, "Bader": 1.09}, "dipole_moment_D": 0.66, "highest_filled_level_eV": -5.85, "orbital_gap_eV": 4.57, "zero_point_energy_kJ_per_mol": 578.3, "entropy_at_298_K_J_per_mol_K": 482, "strongest_harmonic_infrared_bands_[cm⁻¹,km/mol]": [[1157, 118], [2988, 145], [3040, 116], [3115, 106], [3123, 96]], "atoms_Å": "Sn 0.000 0.000 0.000; C 0.625 3.592 1.903; C -0.306 2.951 0.887; N -0.581 1.560 1.160; H 0.802 4.645 1.669; H 0.197 3.539 2.907; H 1.586 3.074 1.923; H 0.144 3.024 -0.110; H -1.237 3.531 0.836; H -1.039 1.423 2.050; C -0.669 -1.208 3.623; C -1.562 -1.249 2.390; N -0.834 -1.456 1.159; C -0.620 -2.844 0.808; C -1.853 -3.539 0.246; H -1.258 -1.075 4.534; H 0.045 -0.385 3.550; H -0.100 -2.135 3.722; H -2.312 -2.040 2.514; H -2.137 -0.319 2.322; H -0.252 -3.405 1.679; H 0.182 -2.899 0.063; H -2.180 -3.046 -0.672; H -2.685 -3.517 0.952; H -1.638 -4.586 0.019"}}, {"species": "C2H4", "name": "ethylene", "formula": "C2H4", "smiles": "C=C", "spin": "singlet"}], "run_times": ["search over shapes, conformers and spins, with the learned potential OrbMol-v2, 3 runs (6 to 31 atoms): 14 to 458 s each on 4 vCPUs (AMD EPYC).", "PBE0-D3(BJ) relaxations and vibrations, in the DFT code (31 atoms): 420 s on 16 vCPUs (AMD EPYC).", "single points in four functionals, with PBE0's charges and bond orders, in the DFT code, 2 runs (31 atoms): 171 to 425 s each on 16 vCPUs (AMD EPYC).", "PBE0-D3(BJ) relaxations and vibrations, in the DFT code (25 atoms): 743 s on 8 vCPUs (AMD EPYC).", "single points in four functionals, with PBE0's charges and bond orders, in the DFT code (25 atoms): 229 s on 8 vCPUs (AMD EPYC).", "PBE0-D3(BJ) relaxations and vibrations, in the DFT code (6 atoms): 10 s on 4 vCPUs (AMD EPYC).", "single points in four functionals, with PBE0's charges and bond orders, in the DFT code (6 atoms): 17 s on 4 vCPUs (AMD EPYC).", "PBE0 single points without and with spin–orbit coupling, in the DFT code, 3 runs (25 to 31 atoms): 28 to 63 s each on 8 vCPUs (AMD EPYC).", "CCSD(T) in a triple-zeta basis, and MP2 in a quadruple-zeta one, in the DFT code, 2 runs (25 to 31 atoms): 29 to 64 s each on one H100.", "PBE0 single points without and with spin–orbit coupling, in the DFT code (6 atoms): 3 s on 4 vCPUs (AMD EPYC).", "CCSD(T) in a triple-zeta basis, and MP2 in a quadruple-zeta one, in the DFT code (6 atoms): 5 s on 4 vCPUs (AMD EPYC).", "search for the saddle point, with the learned potential OrbMol-v2 (31 atoms): 1,338 s on 4 vCPUs (AMD EPYC).", "PBE0-D3(BJ) saddle search and vibrations, in the DFT code (31 atoms): 408 s on 16 vCPUs (Intel Xeon).", "CCSD(T) in a triple-zeta basis, and MP2 in a quadruple-zeta one, in the DFT code (31 atoms): 56 s on one H200."]}